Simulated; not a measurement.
{"formula": "Ca2PdCuP2", "space_group": "P-6m2", "property": "relaxed structure and formation energy", "method": {"name": "r²SCAN", "program": "dft", "known_error": "On compounds other than oxides and halides in our tests, it missed measured formation enthalpies by 0.06 eV per atom and volumes by 1.6% on average. Its competing phases and elements may have used any of our builds. Put on one zero, their energies agreed within 0.13 meV per atom in nine of ten, but about one magnetic run in fifty ended in another state."}, "notes": ["A learned potential took the relaxation's first steps, and DFT finished it. No distortion of lower symmetry was looked for, except any that an order of spins or orbitals brings, so the crystal may be unstable against one.", "The hull is built from a list of measured and predicted phases of these elements, in the same method. Most of those were relaxed by a learned potential and then loosely by DFT, which in a few left the potential's cell as it was.", "In our tests the cohesive energies of 22 transition metals missed by 0.4 eV per atom on average, and a compound carries its elements' errors in proportion.", "The states at the Fermi level are averaged over about 0.1 eV.", "A label such as P1 counts that element's sites, in the structure's order.", "Our list of phases has no other structure of this formula, so none was compared."], "values": {"formation_energy_eV_per_atom": -1.063, "energy_above_hull_meV_per_atom": 2, "cohesive_energy_eV_per_atom": 4.22, "band_gap_eV": 0.0, "states_at_fermi_level_per_eV_per_atom": 0.18, "unenhanced_sommerfeld_coefficient_mJ_per_K2_per_mol_of_atoms": 0.43, "density_g_per_cm3": 4.5, "volume_Å3_per_atom": 19.2, "magnetic_order": "none", "dimensions_of_bonding": 3, "is_polar": false, "nearest_neighbours_Å": {"Cu–P": 2.33, "Pd–P": 2.33, "Ca–Pd": 3.09}, "neighbours": {"Ca": "3 Pd at 3.09 Å, 6 P (3 at 3.09 and 3 at 3.10 Å) and 3 Cu at 3.10 Å [CaP₆ octahedron, angles 81 to 99°]", "Pd": "3 P at 2.33 Å and 6 Ca at 3.09 Å [PdP₃ trigonal plane]", "Cu": "3 P at 2.33 Å and 6 Ca at 3.10 Å [CuP₃ trigonal plane]", "P1": "3 Cu at 2.33 Å and 6 Ca at 3.10 Å", "P2": "3 Pd at 2.33 Å and 6 Ca at 3.09 Å"}, "lowest_mixture_of_other_formulas": [{"formula": "CaCuP", "space_group": "P6_3/mmc", "share_of_atoms": 0.5, "formation_energy_eV_per_atom": -0.997, "structure_is_from": "the Materials Project"}, {"formula": "CaPdP", "space_group": "Pmc2_1", "share_of_atoms": 0.5, "formation_energy_eV_per_atom": -1.133, "structure_is_by_analogy": true}], "energy_above_that_mixture_meV_per_atom": 2}, "structure": {"cell": {"a": 4.035, "c": 8.172}, "sites": [["Ca", "2g", 0, 0, 0.2489], ["Pd", "1c", "1/3", "2/3", 0], ["Cu", "1f", "2/3", "1/3", 0.5], ["P", "1d", "1/3", "2/3", 0.5], ["P", "1e", "2/3", "1/3", 0]], "relaxed_in": "r²SCAN", "before_relaxation": {"source": "a calculated one from the Open Quantum Materials Database", "space_group": "P-6m2", "cell": {"a": 4.054, "c": 8.186}, "sites": [["Ca", "2g", 0, 0, 0.2503], ["Pd", "1c", "1/3", "2/3", 0], ["Cu", "1f", "2/3", "1/3", 0.5], ["P", "1d", "1/3", "2/3", 0.5], ["P", "1e", "2/3", "1/3", 0]]}}, "notes_on_the_results": {"notes": ["Through its 6 P, Ca shares faces with 2 Ca, edges with 6 Ca, 3 Pd and 3 Cu, and corners with 12 Ca (Ca–P–Ca 136°), 3 Pd and 3 Cu. Through its 3 P, Pd shares edges with 6 Ca, and corners with 6 Ca and 6 Pd (Pd–P–Pd 120°). Through its 3 P, Cu shares edges with 6 Ca, and corners with 6 Ca and 6 Cu (Cu–P–Cu 120°).", "The formation energy is relative to fcc Ca, fcc Pd (ferromagnetic in r²SCAN, unlike the real metal; the moments lower that metal by about 10 meV per Pd atom), fcc Cu and black P (measured enthalpies usually start from red P or else from white P, which lies higher).", "No lower state came from starting with parallel spins."]}, "run_times": {"relaxation_and_ground_state": ["The learned potential PET-MAD, first guess at the structure, which DFT may not use (6 atoms): 11 s on 4 vCPUs (AMD EPYC).", "r²SCAN single point, 5 runs (6 atoms): from 7 s (405 k-points, light settings) to 21 s (864 k-points) on 4 vCPUs (AMD EPYC), summing to 73 s.", "r²SCAN relaxation (6 atoms, 405 k-points, 5 steps): 14 s on 4 vCPUs (AMD EPYC).", "r²SCAN single point with band energies (6 atoms, 500 k-points, bands at 158 k-points): 17 s on 4 vCPUs (AMD EPYC).", "Together these used 7.7 vCPU-minutes."]}}